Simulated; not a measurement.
{"formula": "TaP3", "space_group": "Imm2", "property": "electric field gradients and quadrupole couplings", "method": {"name": "r²SCAN", "program": "dft", "known_error": "In our tests on 74 crystals, 83 quadrupole couplings of various elements lay typically 10% from the measured ones, and within 25% four times in five, though small ones can be far off."}, "notes": ["The gradients are for atoms at rest. Vzz is the tensor's principal value of largest size. A coupling is the size of eQVzz/h, for the isotope's tabulated quadrupole moment Q (Stone, IAEA, INDC(NDS)-0833, 2021). A site's number counts its element's sites in the structure's order.", "Spin–orbit coupling is left out, which can move the gradients at and beside Ta. In our tests it moved some heavy elements' by next to nothing, and Bi's in Bi₂Se₃ by over half."], "caution": "Some of these results are doubtful; see the notes after them.", "values": {"sites": {"Ta": {"Vzz_1e21_V_per_m2": 9.52, "asymmetry": 0.18, "Vzz_axis": "along a", "isotope": "181Ta", "quadrupole_coupling_size_MHz": 730, "highest_NQR_line_MHz": 156}, "P1": {"Vzz_1e21_V_per_m2": 3.08, "asymmetry": 0.12}, "P2": {"Vzz_1e21_V_per_m2": 5.56, "asymmetry": 0.05}}}, "structure": {"cell": {"a": 3.352, "b": 7.774, "c": 4.908}, "sites": [["Ta", "2a", 0, 0, 0], ["P", "2b", 0, 0.5, 0.1139], ["P", "4d", 0, 0.315, 0.789]], "relaxed_in": "r²SCAN", "starting_structure": "a calculated one from the Alexandria database"}, "ground_state": {"method": "r²SCAN", "program": "dft", "energy_above_hull_meV_per_atom": 55, "magnetic_order": "none"}, "notes_on_the_results": {"notes": ["By Löwdin's projections, Ta's d orbitals hold 4.13 electrons, and dxy + dx²−y² − (dxz + dyz)/2 − dz² is +0.06, with z along the axis of Vzz. These counts move charge from anions to cations, so they compare only between sites with like neighbours, and to about 0.03 electron. A positive imbalance makes Vzz more positive, but uneven p orbitals, which aren't counted, often outweigh it.", "At P1 and P2, a coarser mesh of k-points may change the gradient by up to a quarter, or by 0.04 × 10²¹ V/m² where it is small."]}, "run_times": {"this_property": ["r²SCAN single point with electric field gradients, 2 runs (4 atoms): 11 s (6,912 k-points) and 36 s (17,496 k-points) on 16 vCPUs.", "r²SCAN single point (4 atoms, 3,600 k-points): 32 s on 4 vCPUs (AMD EPYC).", "Together these used 15 vCPU-minutes."]}}